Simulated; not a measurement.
{"formula": "La2Zn2In", "space_group": "Cmmm", "property": "relaxed structure and formation energy", "method": {"name": "r²SCAN", "program": "dft", "known_error": "On alloys and other crystals with few anions or none in our tests, it missed measured formation enthalpies by 0.05 eV per atom and volumes by 1.5% on average. Its competing phases and elements may have used one too. Put on one zero, their energies agreed within 0.13 meV per atom in nine of ten, but about one magnetic run in fifty ended in another state."}, "notes": ["The hull is built from a list of measured and predicted phases of these elements, in the same method. Most of those were relaxed by a learned potential and then loosely by DFT, which in a few left the potential's cell as it was.", "The states at the Fermi level are averaged over about 0.1 eV.", "The formation energy is relative to double hcp La, hcp Zn and tetragonal In.", "Our list of phases has no other structure of this formula, so none was compared."], "caution": "Some of these results are doubtful; see the notes after them.", "values": {"formation_energy_eV_per_atom": -0.482, "energy_above_hull_meV_per_atom": 22, "cohesive_energy_eV_per_atom": 3.12, "band_gap_eV": 0.0, "states_at_fermi_level_per_eV_per_atom": 0.89, "unenhanced_sommerfeld_coefficient_mJ_per_K2_per_mol_of_atoms": 2.09, "density_g_per_cm3": 6.71, "volume_Å3_per_atom": 25.89, "magnetic_order": "ferromagnetic", "kind_of_order_is_decided_in_this_method": false, "net_moment_μB_per_formula_unit": 0.7, "dimensions_of_bonding": 3, "is_polar": false, "nearest_neighbours_Å": {"Zn–Zn": 2.65, "Zn–In": 2.91, "La–Zn": 3.17}, "neighbours": {"La": "6 Zn (2 at 3.17 and 4 at 3.24 Å), 4 In at 3.50 Å and 3 La (1 at 3.50 and 2 at 3.95 Å)", "Zn": "2 Zn at 2.65 Å, 1 In at 2.91 Å and 6 La (2 at 3.17 and 4 at 3.24 Å)", "In": "2 Zn at 2.91 Å (180° apart) and 8 La at 3.50 Å"}, "shortest_distances_of_other_pairs_Å": {"In–In": 3.95}, "lowest_mixture_of_other_formulas": [{"formula": "LaZn2", "space_group": "Imma", "share_of_atoms": 0.6, "formation_energy_eV_per_atom": -0.4, "structure_is_from": "the Materials Project"}, {"formula": "LaIn", "space_group": "I4/mmm", "share_of_atoms": 0.4, "formation_energy_eV_per_atom": -0.66, "structure_is_from": "our own calculations"}], "energy_above_that_mixture_meV_per_atom": 22}, "structure": {"cell": {"a": 4.593, "b": 14.288, "c": 3.946}, "sites": [["La", "4i", 0, 0.1225, 0], ["Zn", "4j", 0, 0.2966, 0.5], ["In", "2c", 0.5, 0, 0.5]], "relaxed_in": "r²SCAN", "before_relaxation": {"source": "a calculated one from the Alexandria database", "space_group": "Cmmm", "cell": {"a": 4.621, "b": 14.559, "c": 3.872}, "sites": [["La", "4i", 0, 0.1225, 0], ["Zn", "4j", 0, 0.2968, 0.5], ["In", "2c", 0.5, 0, 0.5]]}}, "notes_on_the_results": {"notes": ["DFT reaches this structure both by itself and after a learned potential has taken the relaxation's first steps. No distortion of lower symmetry was looked for, except any that an order of spins or orbitals brings, so the crystal may be unstable against one.", "The relaxed crystal is itself among the listed phases, one from Alexandria.", "The magnetic order is undecided, since the lowest states are too close to rank with confidence. DFT often gives a metal weak moments that the real one lacks, so this one's may not be real."]}, "run_times": {"relaxation_and_ground_state": ["The learned potential PET-MAD, first guess at the structure, which DFT may not use (5 atoms): 10 s on 4 vCPUs (Intel Xeon).", "r²SCAN single point, 12 runs: from 8 s (5 atoms, 336 k-points, light settings) to 39 s (5 atoms, 672 k-points, spin-polarised) on 4 vCPUs (AMD EPYC), summing to 4.2 min.", "r²SCAN single point (10 atoms, 192 k-points, spin-polarised, light settings): 13 s on 16 vCPUs (AMD EPYC).", "r²SCAN relaxation, 3 runs (5 atoms, spin-polarised): from 22 s (288 k-points, 6 steps) to 29 s (672 k-points, 5 steps) on 16 vCPUs (AMD EPYC), summing to 76 s.", "r²SCAN relaxation, 2 runs (5 atoms, 120 k-points, spin-polarised, 4 steps): 25 to 34 s each on 4 vCPUs (AMD EPYC).", "r²SCAN single point with band energies (5 atoms, 672 k-points, bands at 302 k-points, spin-polarised): 23 s on 16 vCPUs (AMD EPYC).", "Together these used 51 vCPU-minutes."]}}